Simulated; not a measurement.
{"formula": "C2H10CdCl4N2", "space_group": "P2_1/c", "property": "Bader charges", "method": {"name": "r²SCAN+rVV10, with Bader's analysis of the density", "program": "our DFT code", "known_error": "In our tests on over 100 crystals, our DFT code's and VASP's mean charges of an element differed by 0.01 e in the median, and by about 0.3 e at most, in perchlorates, where our DFT code's match a calculation with all the electrons."}, "notes": ["Sites are numbered by element in the order of the structure's list, and are given only where an element's atoms differ by 0.05 e or more.", "A Bader charge is not an oxidation state: in a salt it's usually smaller, and in an alloy it also counts how the atoms share the space.", "Our own script averages the atoms' charges, and gives any maximum of the density on a bond between two like atoms of a non-metal or metalloid to those atoms.", "The remaining notes are on the crystal's structure and ground state.", "The gap in r²SCAN+rVV10 is typically 20 to 30% too narrow, by our tests."], "values": {"mean_charges_e": {"N": -1.14, "H": 0.33, "Cd": 1.22, "C": 0.29, "Cl": -0.7}, "charges_of_unlike_sites_e": {"H1": 0.49, "H2": 0.48, "H3": 0.49, "H4": 0.09, "H5": 0.09}, "mean_basin_volumes_Å3": {"N": 13.0, "H": 4.2, "Cd": 15.5, "C": 8.4, "Cl": 31.3}}, "structure": {"cell": {"a": 8.602, "b": 7.313, "c": 7.235, "beta": 92.7}, "sites": [["N", "4e", 0.2823, 0.0192, 0.4725], ["H", "4e", 0.1923, 0.55, 0.0321], ["H", "4e", 0.2698, 0.4933, 0.8302], ["H", "4e", 0.2714, 0.1575, 0.5016], ["H", "4e", 0.4392, 0.6979, 0.0125], ["H", "4e", 0.4401, 0.535, 0.1944], ["Cd", "2a", 0, 0, 0], ["C", "4e", 0.4349, 0.5521, 0.0443], ["Cl", "4e", 0.0397, 0.7029, 0.2041], ["Cl", "4e", 0.2967, 0.0498, 0.0296]], "relaxed_in": "r²SCAN+rVV10", "starting_structure": "a measured one from the Crystallography Open Database"}, "ground_state": {"method": "r²SCAN+rVV10", "program": "our DFT code", "energy_above_hull_meV_per_atom": 59, "magnetic_order": "none"}, "run_times": {"this_property": ["Our DFT code, r²SCAN+rVV10 single point with Bader charges (38 atoms, 90 k-points): 17 s on 16 vCPUs (AMD EPYC)."]}}